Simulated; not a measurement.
{"formula": "CaSi2O5", "space_group": "C2/c", "property": "electric field gradients and quadrupole couplings", "method": {"name": "r²SCAN", "program": "dft", "known_error": "In our tests on 74 crystals, 83 quadrupole couplings of various elements lay typically 10% from the measured ones, and within 25% four times in five, though small ones can be far off."}, "notes": ["The gradients are for atoms at rest. Vzz is the tensor's principal value of largest size. A coupling is the size of eQVzz/h, for the isotope's tabulated quadrupole moment Q (Stone, IAEA, INDC(NDS)-0833, 2021). A site's number counts its element's sites in the structure's order.", "The remaining notes are on the crystal's structure and ground state.", "The gap in r²SCAN is typically 20 to 30% too narrow, by our tests."], "structure": {"cell": {"a": 6.355, "b": 8.393, "c": 6.561, "beta": 113.35}, "sites": [["Ca", "4e", 0, 0.3286, 0.25], ["Si", "4a", 0, 0, 0], ["Si", "4e", 0, 0.6858, 0.25], ["O", "4e", 0, 0.0593, 0.25], ["O", "8f", 0.0958, 0.2003, 0.6037], ["O", "8f", 0.1977, 0.4332, 0.9129]], "relaxed_in": "r²SCAN", "starting_structure": "a guess, made by putting other elements into another crystal's structure, and relaxing or resizing it with learned potentials"}, "values": {"sites": {"Ca": {"Vzz_1e21_V_per_m2": 5.4, "asymmetry": 0.38, "isotope": "43Ca", "quadrupole_coupling_size_MHz": 5.33, "highest_NQR_line_MHz": 1.13}, "Si1": {"Vzz_1e21_V_per_m2": -5.03, "asymmetry": 0.33}, "Si2": {"Vzz_1e21_V_per_m2": -1.07, "asymmetry": 0.48}, "O1": {"Vzz_1e21_V_per_m2": 10.7, "asymmetry": 0.35, "Vzz_axis": "along c", "isotope": "17O", "quadrupole_coupling_size_MHz": 6.59, "highest_NQR_line_MHz": 1.93}, "O2": {"Vzz_1e21_V_per_m2": 7.51, "asymmetry": 0.24, "Vzz_axis": "at 26° to its shortest bond (to Si)", "isotope": "17O", "quadrupole_coupling_size_MHz": 4.65, "highest_NQR_line_MHz": 1.38}, "O3": {"Vzz_1e21_V_per_m2": 8.27, "asymmetry": 0.2, "Vzz_axis": "at 17° to its shortest bond (to Si)", "isotope": "17O", "quadrupole_coupling_size_MHz": 5.12, "highest_NQR_line_MHz": 1.52}}}, "ground_state": {"method": "r²SCAN", "program": "dft", "energy_above_hull_meV_per_atom": 61, "magnetic_order": "none"}, "notes_on_the_results": {"notes": ["By Löwdin's projections, O1's p orbital along the axis of Vzz holds 1.56 electrons, and the two across it 1.81 each on average; O2's p orbital along the axis of Vzz holds 1.59 electrons, and the two across it 1.78 each on average; O3's p orbital along the axis of Vzz holds 1.58 electrons, and the two across it 1.79 each on average. These counts move charge from anions to cations, so they compare only between sites with like neighbours, and to about 0.03 electron. In our tests such counts followed large changes of a gradient, but not always those of about 10%.", "The remaining notes are on the crystal's structure and ground state.", "The crystal's relaxation began in space group P-1 with 16 atoms in the primitive cell, and ended within 0.03 Å of the higher symmetry of space group C2/c."]}, "run_times": {"this_property": ["r²SCAN single point with electric field gradients (16 atoms, 245 k-points): 8 s on 16 vCPUs (AMD EPYC).", "r²SCAN single point (16 atoms, 245 k-points): 11 s on 16 vCPUs (AMD EPYC).", "Together these used 5.1 vCPU-minutes."]}}